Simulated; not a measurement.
{"formula": "Sc3Ag4Al4", "space_group": "Immm", "property": "optical response and colour of a metal", "method": {"name": "r²SCAN", "program": "dft", "known_error": "In our tests on 21 metals, its reflectance near 633 nm missed the measured one by 4 percentage points in the median, but by 19 to 28 in copper, TiN and AuAl₂, and in an earlier test by 38 in VN."}, "notes": ["The spectrum is that of independent particles, without local fields or spin–orbit coupling. The free electrons' damping isn't calculated, but taken as 0.1 eV. The transitions between bands are smeared by 0.1 eV, and their lifetimes, which would smooth peaks and dips, are left out.", "A reflectance is a flat surface's at normal incidence, and the colour is that of its mirror reflection in daylight. They and ε are means over polarisations. The film is free-standing and has that mean ε, and the sunlight is AM1.5G. The sphere is far smaller than the wavelength, and a value for a range is a mean over photon energy.", "r²SCAN puts the filled d bands of Ag too high, so any transitions from them begin too low, in a true metal by some tenths of an eV.", "The lowest plasmon is taken as the first energy at which ε₁ rises through zero with an ε₂ under 2, or under 5 if that zero is sharp. The strongest peak of energy loss can lie far higher. Over 8 eV ε₁ often grazes zero, so the plasmon can be many eV wide, and another zero could have counted. Its energy hasn't been tested against measurement."], "values": {"unscreened_plasma_energy_of_free_electrons_eV": 4.04, "least_unscreened_plasma_energy_over_polarisations_eV": 2.5, "polarisation_of_plasmon_and_onset": "along a", "lowest_plasmon_eV": 12.59, "interband_onset_eV": null, "reflectance_percent": {"450 nm": 42, "550 nm": 48, "633 nm": 55, "650 nm": 55}, "permittivity_at_633_nm": {"ε1": -4.3, "ε2": 13}, "interband_ε2": {"0.5 eV": 47, "0.75 eV": 46, "1 eV": 46, "1.25 eV": 28, "1.5 eV": 18, "2 eV": 12, "3 eV": 11, "5 eV": 7.6}, "plasmonic_quality_−ε1/ε2_at_633_nm": 0.33, "colour_CIELAB": {"L*": 75, "a*": 4, "b*": 8, "C*": 9}, "sunlight_absorbed_by_an_opaque_piece_percent": 41, "daylight_through_a_10_nm_film_percent": 38, "width_of_hyperbolic_range_eV": 0.0, "absorption_of_a_small_sphere_in_water_um2_per_um3": {"400 to 700 nm": 21, "700 to 1350 nm": 5.8}, "mean_interband_ε2_from_800_to_2500_nm": 37}, "structure": {"cell": {"a": 3.201, "b": 4.528, "c": 27.87}, "sites": [["Sc", "2a", 0, 0, 0], ["Sc", "4j", 0.5, 0, 0.3595], ["Ag", "4i", 0, 0, 0.2658], ["Ag", "4j", 0.5, 0, 0.0923], ["Al", "4i", 0, 0, 0.4533], ["Al", "4j", 0.5, 0, 0.1849]], "relaxed_in": "r²SCAN", "starting_structure": "a calculated one from the Alexandria database"}, "ground_state": {"method": "r²SCAN", "program": "dft", "energy_above_hull_meV_per_atom": 36, "magnetic_order": "none"}, "notes_on_the_results": {"notes": ["The free electrons' plasma energy is 4.04 eV (5.5 along a, 3.5 along b and 2.5 along c). The plasmon is given for light polarised along a, where the crystal conducts best. That polarisation's ε₁ first rises through zero at 2.93 eV, but with an ε₂ of 8.2 that is too damped to count as a plasmon. The lowest zero that is sharp, or has little loss, is the plasmon at 12.59 eV.", "Up to 8 eV, the mean ε₂ of the transitions between bands has a local peak of 13 at 4.3 eV. For light polarised along a, the ε₂ of the transitions between bands is already over 1 at 0.3 eV, the lowest energy that is looked at, so no onset is given. A clear window, in which it stays under 1 just above the plasmon, is looked for only where the plasmon lies under 5 eV.", "At 633 nm, by axis, ε is −9.0 + 13i along a, −0.14 + 13i along b and −3.8 + 12i along c. Depending on the polarisation, it reflects 64% along a, 47% along b and 53% along c, a contrast of 17 points.", "The absorption of a small sphere of it in water has no strong, clear peak between 0.5 and 5 eV, but rises to 71 μm² per μm³ by 5 eV. The sphere's plasmon needs ε₁ near −3.5 and a small ε₂.", "From 2.01 eV to 2.92 eV, ε₁ is negative for one polarisation and positive for another, and that is the widest of several such stretches. But to count as hyperbolic it has to be larger in size than ε₂ in both, and no such range is 0.05 eV wide. Within that stretch it comes nearest at 2.49 eV, where ε is −2.2 + 7.4i along a, 3.2 + 12i along b and 1.8 + 11i along c."]}, "run_times": {"this_property": ["r²SCAN single point with independent-particle optics (11 atoms, 320 k-points, 160-point k-mesh for the optics, 140 bands, k·p interpolation between the k-points): 2.0 min on 4 vCPUs (AMD EPYC)."]}}